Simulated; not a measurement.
{"material": "amorphous SiO₂/largely crystalline HfO₂ with an oxide layer of 75% Al and 25% Eu", "family": "dipole layers between amorphous silica and largely crystalline hafnia", "design": {"dopant": "Eu", "codopant": "Al", "share": 75}, "added_cations_1e14_per_cm2": {"Al": 5.44, "Eu": 1.81}, "method": "Learned potentials made this structure. NEP89 quenched the two films, and PET-MAD relaxed them, and then, with every mass set to 25 u, melted the middle of the stack at 5000 K, held it at 3200 K for 4.5 ps, cooled it to 1400 K in 9 ps and then to 100 K, and relaxed it. r²SCAN in VASP at 420 eV (PAW, Γ point, dipole correction) then relaxed it for up to 12 steps, towards 0.12 eV/Å. Atoms tagged 0 stayed where the potentials put them, and those tagged 2 moved as one body. A threshold shift is the vacuum step of a blank, which is the same stack with a layer of HfO₂, less this stack's. The learned potential is poor for open 4f shells, so it melted Y in place of Eu, and only the DFT relaxation tells the two apart. There Eu is trivalent, with its 4f electrons held in the core, so their levels are left out of the gap. Our DFT code has no PAW file of Eu, Gd or Yb with 4f in the core, so VASP calculated these cells. The undoped ones are our DFT code's.", "check_against_measurements": "This method missed its check: for six elements, differences between mean shifts were 0.32 V off, where 0.25 was allowed and predicting no change gives 0.44. That supports a large change's direction, and not its size. The other quantities are unchecked. Measured with Al alone, in other stacks: +40 mV for each 10¹⁴/cm² (Suarez-Segovia et al., IEEE Electron Device Letters), and +0.12 V for 0.56 nm of its oxide (Zheng et al., IEEE Transactions on Electron Devices, 2022). No measured shift was compared for Eu.", "limits": "There is no silicon channel, gate metal or fixed charge, and the layer was put at the interface by hand. The potentials have no explicit long-range electrostatics. PET-MAD's energies favour large dipoles more than r²SCAN's do, so it probably exaggerates differences between layers. The slab's free faces can set its gap. The melt's height is fixed by an assumed volume for each oxide, which the added thickness mostly repeats.", "note": "This is one small glass. Its step scatters from glass to glass by 0.6 to 1.2 V, depending on the layer, so only the mean of many is a prediction. A state's shares are of its weight inside VASP's PAW spheres, and another division would give other shares.", "zero_of_the_shifts": "The blank only adds HfO₂ to HfO₂, which should shift nothing, yet its vacuum step lies 0.26 ± 0.05 V from that of the stack with no layer, for an unknown cause. So the zero of these shifts is unsure by about that much, and those from the blank were mostly more negative than the measured ones.", "threshold_shift_of_all_cells_V": {"mean": 0.061, "standard_error": 0.088, "cells": 125, "mean_from_the_stack_with_no_layer": 0.329}, "r2SCAN": {"vacuum_step_hafnia_less_silica_eV": -0.893, "slab_gap_eV": 4.003, "highest_filled_state_shares": {"O": 0.92, "Si": 0.0, "Hf": 0.06, "Al": 0.01, "Eu": 0.01}, "lowest_empty_state_shares": {"O": 0.15, "Si": 0.0, "Hf": 0.82, "Al": 0.0, "Eu": 0.02}, "threshold_shift_V": -1.012, "largest_force_left_eV_per_angstrom": 0.114, "dopants": {"Al": {"effective_coordination_number": 3.98, "oxygen_bond_angstrom": 1.775, "share_of_its_oxygens_on_Si": 0.45, "share_of_its_oxygens_on_Hf": 0.6}, "Eu": {"effective_coordination_number": 6.21, "oxygen_bond_angstrom": 2.423, "share_of_its_oxygens_on_Si": 0.0, "share_of_its_oxygens_on_Hf": 1.0}}, "Si_O_Si_bridges": 41, "oxygens_on_one_Si": 14, "O_O_bonds": 0}, "structure_from_the_learned_potentials": {"cell_angstrom": [10.5, 10.5, 29.0], "elements": "O O O O O Si O Si O O O O Si O Si O Si O Si O O O O Si O Si Si Si O Si O O O Si O Si Si O Si Si O O Si O O Si O Si O O O O O O O Si Si O O O O Si O O O O O O Si O O Si O Hf O O O O Hf Hf O O Hf O O Hf O O Hf O Hf O O O O O Hf O Hf O O O O O O O Hf O O O Hf Hf Hf O O Hf O Hf Hf O O O Hf Hf Hf O O O O O O Hf Hf Hf O O Hf O O O O O O Hf O O Al O Al O O Eu Al O Al Al Eu O O O O Al O O", "tags": "00010111010101100110000000010110111000000010110111001100010111111011110112222121121122112121222212112222122121122112121222111122211211121111121211111111111111111111", "positions_angstrom": [[1.98, 3.914, 8.116], [7.871, 2.614, 8.234], [5.545, 5.747, 6.738], [4.929, 7.957, 10.46], [4.013, 0.08, 6.158], [1.297, 1.521, 12.229], [3.448, 4.922, 10.696], [2.079, 5.557, 11.265], [9.98, 6.447, 5.356], [6.808, 5.928, 14.534], [4.756, 4.007, 8.505], [8.001, 0.814, 12.331], [0.583, 4.335, 8.845], [6.957, 9.611, 10.279], [3.72, 8.277, 14.539], [0.914, 9.46, 9.095], [7.845, 2.907, 6.619], [4.627, 2.683, 10.936], [2.023, 0.027, 9.706], [8.814, 4.104, 6.097], [8.344, 1.584, 5.783], [6.611, 7.559, 8.415], [1.002, 4.284, 5.702], [5.262, 9.753, 6.774], [1.362, 9.98, 6.581], [8.335, 0.04, 6.306], [10.143, 5.045, 6.196], [5.276, 5.536, 14.834], [5.351, 8.254, 6.15], [7.333, 4.202, 11.52], [2.661, 2.121, 12.858], [2.798, 0.661, 8.409], [10.024, 9.58, 14.875], [8.26, 10.276, 11.069], [7.314, 1.738, 14.871], [9.176, 7.733, 5.994], [5.084, 4.227, 6.936], [10.095, 8.07, 7.291], [2.203, 3.553, 6.528], [0.196, 9.522, 7.646], [6.27, 3.27, 6.368], [4.989, 9.603, 8.361], [7.078, 1.653, 13.302], [9.394, 0.018, 7.561], [8.962, 0.796, 10.01], [4.714, 4.062, 10.122], [2.123, 1.965, 6.223], [3.601, 8.316, 11.308], [9.006, 9.118, 11.88], [6.1, 4.77, 10.644], [6.756, 10.362, 6.645], [8.835, 9.25, 5.377], [4.225, 6.815, 14.81], [8.353, 8.57, 16.459], [10.26, 2.956, 9.018], [2.582, 0.539, 6.81], [6.294, 7.138, 6.867], [2.989, 9.66, 10.69], [7.734, 7.048, 6.186], [4.227, 8.697, 12.874], [8.28, 3.226, 10.686], [0.578, 4.002, 13.592], [8.163, 5.358, 12.188], [2.502, 7.146, 11.465], [1.42, 1.225, 10.623], [10.331, 5.324, 7.799], [5.581, 0.89, 13.084], [0.918, 5.201, 10.178], [8.849, 2.338, 9.49], [6.728, 3.146, 12.715], [3.7, 4.014, 6.119], [5.918, 8.7, 9.384], [5.276, 2.015, 20.05], [1.764, 7.345, 22.116], [5.262, 0.662, 23.644], [0.014, 0.975, 21.818], [5.261, 3.469, 23.582], [4.614, 4.581, 13.707], [8.765, 2.094, 22.111], [4.457, 2.78, 12.953], [3.548, 6.575, 18.382], [1.762, 0.662, 23.639], [3.607, 1.009, 19.376], [6.119, 7.947, 17.583], [5.266, 8.722, 23.59], [5.265, 7.346, 22.121], [4.875, 9.291, 15.182], [1.658, 7.514, 20.04], [3.515, 10.01, 23.216], [1.401, 3.582, 14.951], [0.016, 10.012, 23.214], [1.617, 0.773, 15.784], [3.514, 0.976, 21.824], [8.764, 5.909, 23.641], [5.259, 5.908, 23.644], [7.018, 8.754, 21.639], [2.649, 2.358, 16.068], [0.014, 6.228, 21.822], [10.097, 7.561, 16.045], [5.401, 7.397, 20.015], [1.762, 5.908, 23.637], [3.514, 6.229, 21.821], [1.76, 3.469, 23.577], [7.013, 6.23, 21.829], [9.205, 5.977, 17.019], [3.507, 3.498, 21.627], [0.011, 4.758, 23.206], [4.958, 9.898, 19.396], [0.014, 8.749, 21.636], [8.614, 2.473, 19.955], [10.436, 2.545, 19.128], [3.51, 4.759, 23.208], [5.263, 2.094, 22.115], [0.214, 8.747, 17.554], [2.027, 3.697, 17.509], [7.015, 10.012, 23.22], [1.979, 2.321, 19.909], [1.763, 2.094, 22.108], [6.717, 8.936, 19.353], [1.767, 8.72, 23.585], [8.762, 3.47, 23.58], [0.009, 3.5, 21.623], [5.898, 1.716, 16.422], [5.499, 6.01, 18.113], [0.062, 9.092, 19.476], [0.025, 0.558, 18.897], [7.012, 3.503, 21.629], [7.014, 0.979, 21.83], [8.766, 8.721, 23.593], [9.743, 4.59, 14.371], [10.474, 4.717, 18.839], [7.012, 4.759, 23.213], [6.751, 3.389, 19.504], [3.464, 8.263, 19.525], [8.487, 9.748, 19.102], [8.769, 0.663, 23.641], [0.243, 4.536, 16.63], [9.05, 7.35, 19.835], [4.904, 4.456, 19.246], [7.371, 5.277, 18.954], [4.01, 1.589, 17.516], [3.522, 8.752, 21.634], [9.946, 2.568, 17.213], [8.765, 7.348, 22.122], [9.26, 7.246, 14.116], [2.345, 9.915, 19.258], [5.601, 9.715, 13.582], [1.489, 5.038, 12.694], [6.69, 8.907, 16.11], [2.222, 8.697, 14.713], [6.862, 2.78, 17.646], [9.214, 0.116, 17.09], [1.171, 10.114, 14.572], [1.062, 6.211, 16.071], [9.052, 5.891, 18.809], [8.416, 5.736, 13.851], [2.756, 4.657, 19.402], [7.148, 9.172, 14.146], [4.406, 2.268, 15.059], [5.227, 5.052, 16.385], [6.725, 0.003, 16.925], [8.874, 8.895, 13.631], [1.018, 0.135, 12.942], [0.227, 2.72, 12.621]]}, "structure_after_r2SCAN": {"cell_angstrom": [10.5, 10.5, 29.0], "elements": "O O O O O Si O Si O O O O Si O Si O Si O Si O O O O Si O Si Si Si O Si O O O Si O Si Si O Si Si O O Si O O Si O Si O O O O O O O Si Si O O O O Si O O O O O O Si O O Si O Hf O O O O Hf Hf O O Hf O O Hf O O Hf O Hf O O O O O Hf O Hf O O O O O O O Hf O O O Hf Hf Hf O O Hf O Hf Hf O O O Hf Hf Hf O O O O O O Hf Hf Hf O O Hf O O O O O O Hf O O Al O Al O O Eu Al O Al Al Eu O O O O Al O O", "tags": "00010111010101100110000000010110111000000010110111001100010111111011110112222121121122112121222212112222122121122112121222111122211211121111121211111111111111111111", "positions_angstrom": [[1.98, 3.914, 8.116], [7.871, 2.614, 8.234], [5.545, 5.747, 6.738], [4.888, 7.917, 10.394], [4.013, 0.08, 6.158], [1.22, 1.508, 12.127], [3.375, 4.794, 10.709], [2.034, 5.511, 11.249], [9.98, 6.447, 5.356], [6.684, 5.86, 14.401], [4.756, 4.007, 8.505], [8.017, 0.71, 12.286], [0.583, 4.335, 8.845], [6.921, 9.602, 10.257], [3.618, 8.18, 14.392], [0.914, 9.46, 9.095], [7.845, 2.907, 6.619], [4.591, 2.542, 10.839], [2.014, 0.029, 9.684], [8.814, 4.104, 6.097], [8.344, 1.584, 5.783], [6.611, 7.559, 8.415], [1.002, 4.284, 5.702], [5.262, 9.753, 6.774], [1.362, 9.98, 6.581], [8.335, 0.04, 6.306], [10.143, 5.045, 6.196], [5.152, 5.422, 14.652], [5.351, 8.254, 6.15], [7.271, 4.076, 11.513], [2.572, 2.115, 12.766], [2.798, 0.661, 8.409], [9.918, 9.472, 14.676], [8.274, 10.214, 10.997], [7.211, 1.378, 14.824], [9.176, 7.733, 5.994], [5.084, 4.227, 6.936], [10.095, 8.07, 7.291], [2.203, 3.553, 6.528], [0.196, 9.522, 7.646], [6.27, 3.27, 6.368], [4.989, 9.603, 8.361], [7.033, 1.486, 13.245], [9.394, 0.018, 7.561], [8.976, 0.751, 9.96], [4.656, 3.972, 10.112], [2.123, 1.965, 6.223], [3.545, 8.269, 11.214], [9.014, 9.01, 11.738], [6.021, 4.663, 10.685], [6.756, 10.362, 6.645], [8.835, 9.25, 5.377], [4.104, 6.704, 14.601], [8.228, 8.398, 16.191], [10.26, 2.956, 9.018], [2.582, 0.539, 6.81], [6.294, 7.138, 6.867], [2.966, 9.648, 10.656], [7.734, 7.048, 6.186], [4.133, 8.629, 12.763], [8.214, 3.107, 10.68], [0.46, 3.948, 13.464], [8.115, 5.25, 12.119], [2.466, 7.095, 11.376], [1.394, 1.252, 10.53], [10.331, 5.324, 7.799], [5.538, 0.756, 12.922], [0.873, 5.205, 10.163], [8.857, 2.301, 9.473], [6.707, 3.014, 12.732], [3.7, 4.014, 6.119], [5.903, 8.687, 9.37], [5.024, 1.799, 19.75], [1.51, 7.115, 21.796], [5.007, 0.432, 23.324], [-0.241, 0.745, 21.498], [5.006, 3.239, 23.262], [4.545, 4.461, 13.501], [8.51, 1.865, 21.791], [4.406, 2.637, 12.846], [3.36, 6.424, 18.055], [1.507, 0.432, 23.319], [3.337, 0.791, 19.138], [6.001, 7.676, 17.316], [5.011, 8.492, 23.27], [5.01, 7.116, 21.8], [4.803, 9.171, 15.028], [1.463, 7.211, 19.746], [3.26, 9.781, 22.895], [1.271, 3.469, 14.793], [-0.239, 9.783, 22.894], [1.457, 0.696, 15.605], [3.259, 0.746, 21.504], [8.51, 5.68, 23.321], [5.005, 5.678, 23.324], [6.763, 8.524, 21.319], [2.516, 2.252, 15.874], [-0.241, 5.998, 21.502], [9.989, 7.413, 15.87], [5.159, 7.222, 19.704], [1.508, 5.679, 23.317], [3.259, 5.999, 21.501], [1.506, 3.239, 23.256], [6.759, 6.0, 21.508], [9.043, 5.825, 16.765], [3.253, 3.269, 21.306], [-0.243, 4.528, 22.886], [4.669, 9.686, 19.077], [-0.241, 8.519, 21.316], [8.364, 2.262, 19.667], [10.202, 2.384, 18.895], [3.255, 4.529, 22.888], [5.008, 1.865, 21.795], [0.054, 8.613, 17.334], [1.861, 3.534, 17.299], [6.76, 9.782, 22.9], [1.717, 2.085, 19.635], [1.508, 1.864, 21.788], [6.482, 8.78, 19.023], [1.512, 8.49, 23.265], [8.508, 3.241, 23.26], [-0.246, 3.27, 21.303], [5.664, 1.372, 16.281], [5.294, 5.818, 17.906], [-0.211, 8.978, 19.217], [-0.223, 0.421, 18.618], [6.757, 3.273, 21.309], [6.759, 0.75, 21.51], [8.511, 8.491, 23.273], [9.609, 4.467, 14.264], [10.266, 4.546, 18.606], [6.757, 4.53, 22.893], [6.502, 3.186, 19.227], [3.207, 8.075, 19.218], [8.281, 9.552, 18.89], [8.514, 0.433, 23.321], [0.077, 4.384, 16.43], [8.788, 7.139, 19.56], [4.693, 4.278, 19.024], [7.17, 5.034, 18.653], [3.791, 1.34, 17.279], [3.268, 8.523, 21.314], [9.753, 2.46, 16.97], [8.51, 7.118, 21.801], [9.215, 7.11, 13.937], [2.052, 9.715, 19.055], [5.538, 9.587, 13.415], [1.384, 5.036, 12.66], [6.561, 8.663, 15.902], [2.13, 8.632, 14.577], [6.63, 2.502, 17.401], [9.006, 0.048, 16.781], [1.053, 10.021, 14.407], [0.936, 6.057, 15.915], [8.826, 5.693, 18.54], [8.306, 5.639, 13.774], [2.471, 4.594, 19.206], [7.055, 8.973, 13.922], [4.308, 2.108, 14.887], [5.046, 4.885, 16.169], [6.503, -0.311, 16.877], [8.795, 8.745, 13.464], [0.947, 0.101, 12.796], [0.13, 2.698, 12.455]]}, "run_times": ["melt and quench of 2 cells with the learned potential PET-MAD, 64 runs (164 atoms): 3,118 to 6,490 s each on 4 vCPUs (AMD EPYC).", "r²SCAN relaxation in VASP, 128 runs (164 atoms): 824 to 10,440 s each on 16 vCPUs (AMD EPYC, Intel Xeon).", "HSE06 single point in VASP, 4 runs (164 atoms): 1,146 to 2,116 s each on 16 vCPUs (AMD EPYC)."]}